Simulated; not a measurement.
{"formula": "K2SrMgSb2", "space_group": "Pmc2_1", "property": "relaxed structure and formation energy", "method": {"name": "r²SCAN+rVV10", "program": "dft"}, "notes": ["A learned potential took the relaxation's first steps, and DFT finished it. No distortion of lower symmetry was looked for, except any that an order of spins or orbitals brings, so the crystal may be unstable against one.", "The values with spin–orbit coupling rest on a further run, with no atom moved. All the others leave it out.", "The hull is built from a list of measured and predicted phases of these elements, in the same method. Most of those were relaxed by a learned potential and then loosely by DFT, which in a few left the potential's cell as it was.", "A label such as K1 counts that element's sites, in the structure's order.", "The formation energy is relative to bcc K, fcc Sr (ferromagnetic in r²SCAN+rVV10, unlike the real metal; the moments lower that metal by about 8 meV per Sr atom), hcp Mg and rhombohedral Sb.", "Our list of phases has no other structure of this formula, so none was compared.", "Without spin–orbit coupling, a narrow gap in r²SCAN+rVV10 of a compound of Sb, Te, Hg or Tl can be too wide as well as too narrow.", "With spin–orbit coupling a gap in r²SCAN+rVV10 is usually too narrow, so it needn't be nearer the real one than the gap without."], "values": {"formation_energy_eV_per_atom": -0.863, "energy_above_hull_meV_per_atom": 2, "cohesive_energy_eV_per_atom": 2.73, "band_gap_eV": 1.16, "gap_is_direct": true, "least_direct_gap_eV": 1.16, "density_g_per_cm3": 3.6, "volume_Å3_per_atom": 33.31, "magnetic_order": "none", "formation_energy_with_spin_orbit_eV_per_atom": -0.863, "band_gap_with_spin_orbit_eV": 1.03, "least_direct_gap_with_spin_orbit_eV": 1.03, "dimensions_of_bonding": 3, "is_polar": true, "nearest_neighbours_Å": {"Mg–Sb": 2.92, "Sr–Sb": 3.33, "K–Sb": 3.37}, "neighbours": {"K1": "4 Sb (1 at 3.37, 2 at 3.40 and 1 at 3.49 Å), 4 K (2 at 3.65 and 2 at 3.74 Å), 2 Mg at 3.97 Å and 2 Sr at 3.97 and 4.03 Å", "K2": "5 Sb (2 at 3.56, 1 at 3.76 and 2 at 4.04 Å), 6 K (2 at 3.65, 2 at 3.74 and 2 at 4.36 Å) and 2 Mg at 3.88 and 4.08 Å", "Sr": "5 Sb (1 at 3.33, 2 at 3.40 and 2 at 3.48 Å), 4 Mg (2 at 3.54 and 2 at 3.98 Å) and 2 K at 3.97 and 4.03 Å [1 more Sb at 4.03 Å]", "Mg": "4 Sb (2 at 2.92, 1 at 2.98 and 1 at 3.07 Å), 4 Sr (2 at 3.54 and 2 at 3.98 Å) and 4 K (1 at 3.88, 2 at 3.97 and 1 at 4.08 Å)", "Sb1": "2 Mg at 2.92 Å (117° apart), 1 Sr at 3.33 Å and 6 K (4 at 3.37 to 3.56 and 2 at 4.04 Å) [1 more Sr at 4.03 Å]", "Sb2": "2 Mg at 2.98 and 3.07 Å (124° apart), 4 Sr (2 at 3.40 and 2 at 3.48 Å) and 3 K (2 at 3.40 and 1 at 3.76 Å)"}, "lowest_mixture_of_other_formulas": [{"formula": "KMgSb", "space_group": "P4/nmm", "share_of_atoms": 0.5, "formation_energy_eV_per_atom": -0.742, "structure_is_from": "the Materials Project"}, {"formula": "KSrSb", "space_group": "P6_3/mmc", "share_of_atoms": 0.5, "formation_energy_eV_per_atom": -0.989, "structure_is_from": "our own calculations"}], "energy_above_that_mixture_meV_per_atom": 2}, "structure": {"cell": {"a": 4.988, "b": 9.792, "c": 8.183}, "sites": [["K", "2a", 0, 0.1589, 0], ["K", "2b", 0.5, 0.0773, 0.3103], ["Sr", "2a", 0, 0.4534, 0.3335], ["Mg", "2b", 0.5, 0.325, 0.6796], ["Sb", "2a", 0, 0.1895, 0.5894], ["Sb", "2b", 0.5, 0.3917, 0.0458]], "relaxed_in": "r²SCAN+rVV10", "before_relaxation": {"source": "a calculated one, made by putting other elements into a structure from the Materials Project or the Crystallography Open Database and relaxing it with the learned potential PET-OMat", "space_group": "Pmc2_1", "cell": {"a": 5.039, "b": 9.916, "c": 8.302}, "sites": [["K", "2a", 0, 0.1598, 0], ["K", "2b", 0.5, 0.0844, 0.3184], ["Sr", "2a", 0, 0.453, 0.3384], ["Mg", "2b", 0.5, 0.3267, 0.6849], ["Sb", "2a", 0, 0.1907, 0.5937], ["Sb", "2b", 0.5, 0.3924, 0.0492]]}}, "notes_on_the_results": {"notes": ["No moments survive from a start with parallel spins.", "The band gap is direct, at Γ."], "on_the_method": {"known_error": "On compounds with a large volume per atom in our tests, it missed measured formation enthalpies by 0.06 eV per atom and volumes by 1.7% on average. Its competing phases and elements may have used any of our builds. Put on one zero, their energies agreed within 0.13 meV per atom in nine of ten, but about one magnetic run in fifty ended in another state."}}, "run_times": {"relaxation_and_ground_state": ["r²SCAN+rVV10 single point, 3 runs (12 atoms): from 12 s (16 k-points) to 42 s (108 k-points) on 4 vCPUs (Intel Xeon), summing to 84 s.", "r²SCAN+rVV10 relaxation (12 atoms, 24 k-points, 5 steps): 35 s on 4 vCPUs (Intel Xeon).", "r²SCAN+rVV10 single point with band energies (12 atoms, 24 k-points, bands at 54 k-points): 11 s on 16 vCPUs (Intel Xeon).", "r²SCAN+rVV10 single point with band energies (12 atoms, 24 k-points, bands at 4 k-points): 22 s on 4 vCPUs (Intel Xeon).", "r²SCAN+rVV10+SOC single point with band energies, 2 runs (12 atoms, 16 k-points): 17 s (bands at 12 k-points) and 31 s (with a search for the band edges over many further k-points) on 16 vCPUs (Intel Xeon).", "Together these used 25 vCPU-minutes."]}}